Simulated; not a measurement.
{"formula": "TbInO3", "space_group": "P6_3cm", "property": "orbital make-up of the electronic states", "method": {"name": "r²SCAN, with Löwdin's projections of the states", "program": "our DFT code", "known_error": "In our tests on 61 crystals, our DFT code and VASP agreed within 0.05 eV on a centre and 1 point on a share nine times in ten, but another choice of orbitals often changes a share by 10 to 60% of itself, and typically moves a centre by 0.1 eV, or by 0.3 for an early metal's d and 0.7 for a metal's p."}, "notes": ["Our DFT code projects the states on free atoms' orbitals, made orthogonal by Löwdin's method, and our own script averages over energy, so counts and shares are approximate.", "A shell's centre is the mean energy of the middle 80% of its filled states, over all its element's atoms, and its marks are the means around their 10% and 90% points. Its count includes its share of the bonds, so a formally empty shell has one too.", "What a shell has below the lowest energy that is counted, as in the 2s bands of N, O and F, is left out, so its count can be short.", "Energies are from the valence-band top, and states are counted down to −12 eV, or −17 for In 5s. A shell may have gaps between its marks, so its centre is a mean and needn't be a level. Weight in a distant band can pull a mark far out, and the centre too.", "The shares of the highest filled and the lowest empty state are means over any states that are degenerate with them. Those within 0.3 eV can differ, since a flatter band nearby can outweigh that state.", "The rest of the states lies in shells that aren't named, such as most elements' outer s, or in no orbital, as between the atoms. At the lowest empty state it is so large that the named shells are a poor description. Most metals' empty p shells aren't projected on, so their neighbours' counts and shares take in part of that weight.", "The d shell of Tb is wide enough to take in part of the neighbours' states, so its weight in the filled states can be too high.", "These states are calculated without spin–orbit coupling, which would split In 5p.", "The remaining notes are on the crystal's structure and ground state.", "Tb is calculated as trivalent, with its 4f electrons held in the core, so their moment and levels are left out. Its PAW file is pslibrary's, regenerated with an added f projector that was set by agreement with VASP.", "Tb's filled 4f level can really lie above the anions' bands, and narrow the gap greatly.", "The gap in r²SCAN is usually too narrow, unless a real 4f level lies inside it."], "caution": "The crystal's structure or ground state is in some doubt; see the notes after the results.", "values": {"filled_shells": {"Tb 5d": {"electrons_per_atom": 1.2, "centre_eV": -2.06, "lower_mark_eV": -3.8, "upper_mark_eV": -0.8}, "In 5s": {"electrons_per_atom": 0.6, "centre_eV": -4.64, "lower_mark_eV": -9.4, "upper_mark_eV": -2.7}, "In 5p": {"electrons_per_atom": 0.7, "centre_eV": -2.8, "lower_mark_eV": -4.3, "upper_mark_eV": -1.2}, "O 2p": {"electrons_per_atom": 4.9, "centre_eV": -1.64, "lower_mark_eV": -3.8, "upper_mark_eV": -0.3}}, "shares_within_0.3_eV_of_the_valence_band_top_percent": {"O 2p": 94, "Tb 5d": 1, "the rest": 4}, "shares_within_0.3_eV_of_the_conduction_band_bottom_percent": {"In 5s": 39, "O 2p": 21, "In 5p": 2, "the rest": 37}, "shares_of_the_highest_filled_state_percent": {"O 2p": 95, "the rest": 4}, "shares_of_the_lowest_empty_state_percent": {"In 5s": 41, "O 2p": 17, "the rest": 42}}, "structure": {"cell": {"a": 6.312, "c": 12.279}, "sites": [["Tb", "2a", 0, 0, 0], ["Tb", "4b", "1/3", "2/3", 0.0374], ["In", "6c", 0.3335, 0, 0.2712], ["O", "2a", 0, 0, 0.3027], ["O", "4b", "1/3", "2/3", 0.2429], ["O", "6c", 0.3053, 0, 0.1004], ["O", "6c", 0.3626, 0, 0.4402]], "relaxed_in": "r²SCAN", "starting_structure": "a measured one from the Crystallography Open Database"}, "ground_state": {"method": "r²SCAN", "program": "our DFT code", "energy_above_hull_meV_per_atom": 0, "magnetic_order_without_4f_moments": "none"}, "notes_on_the_results": {"notes": ["The remaining notes are on the crystal's structure and ground state.", "Learned potentials relaxed some other structures of this formula and put them higher, and DFT didn't calculate them, so one may still be lower."]}, "run_times": {"this_property": ["Our DFT code, r²SCAN single point with density of states (30 atoms, 75 k-points, 500-point k-mesh for the density of states): 58 s on 16 vCPUs (AMD EPYC)."]}}